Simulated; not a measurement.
{"formula": "Ac6AsP5", "space_group": "C2/m", "property": "relaxed structure and formation energy", "method": {"name": "r²SCAN+rVV10", "program": "dft", "known_error": "On compounds with a large volume per atom in our tests, it missed measured formation enthalpies by 0.06 eV per atom and volumes by 1.7% on average."}, "notes": ["A learned potential took the relaxation's first steps, and DFT finished it. No distortion of lower symmetry was looked for, except any that an order of spins or orbitals brings, so the crystal may be unstable against one.", "The values with spin–orbit coupling rest on a further run, with no atom moved. All the others leave it out.", "The hull is built from a list of measured and predicted phases of these elements, in the same method. Most of those were relaxed by a learned potential and then loosely by DFT, which in a few left the potential's cell as it was.", "A label such as Ac1 counts that element's sites, in the structure's order.", "The formation energy is relative to fcc Ac, grey As and black P (measured enthalpies usually start from red P or else from white P, which lies higher).", "Our list of phases has no other structure of this formula, so none was compared.", "Actinium has no stable isotope, so this crystal is radioactive."], "caution": "Some of these results are doubtful; see the notes after them.", "values": {"formation_energy_eV_per_atom": -1.75, "energy_above_hull_meV_per_atom": 1, "cohesive_energy_eV_per_atom": 5.4, "band_gap_eV": 0.32, "gap_is_direct": false, "least_direct_gap_eV": 0.45, "density_g_per_cm3": 7.01, "volume_Å3_per_atom": 31.42, "magnetic_order": "none", "formation_energy_with_spin_orbit_eV_per_atom": -1.748, "band_gap_with_spin_orbit_eV": 0.22, "least_direct_gap_with_spin_orbit_eV": 0.22, "dimensions_of_bonding": 3, "is_polar": false, "nearest_neighbours_Å": {"Ac–P": 3.13, "Ac–As": 3.18}, "neighbours": {"Ac1": "5 P (1 at 3.13 and 4 at 3.15 Å) and 1 As at 3.18 Å [AcP₅As octahedron]", "Ac2": "5 P (1 at 3.13, 2 at 3.15 and 2 at 3.16 Å) and 1 As at 3.18 Å [AcP₅As octahedron]", "As": "6 Ac at 3.18 Å", "P1": "6 Ac (2 at 3.13 and 4 at 3.16 Å)", "P2": "6 Ac at 3.15 Å", "P3": "6 Ac (2 at 3.13, 2 at 3.15 and 2 at 3.16 Å)"}, "lowest_mixture_of_other_formulas": [{"formula": "AcP", "space_group": "Fm-3m", "share_of_atoms": 0.833, "formation_energy_eV_per_atom": -1.746, "structure_is_by_analogy": true}, {"formula": "AcAs", "space_group": "Fm-3m", "share_of_atoms": 0.167, "formation_energy_eV_per_atom": -1.778, "structure_is_by_analogy": true}], "energy_above_that_mixture_meV_per_atom": 1}, "structure": {"cell": {"a": 7.729, "b": 13.388, "c": 7.73, "beta": 109.48}, "sites": [["Ac", "4i", 0.2525, 0, 0.748], ["Ac", "8j", 0.2479, 0.3317, 0.7486], ["As", "2a", 0, 0, 0], ["P", "2d", 0, 0.5, 0.5], ["P", "4g", 0, 0.3333, 0], ["P", "4h", 0, 0.1662, 0.5]], "relaxed_in": "r²SCAN+rVV10", "before_relaxation": {"source": "a calculated one from the Alexandria database", "space_group": "C2/m", "cell": {"a": 7.737, "b": 13.4, "c": 7.737, "beta": 109.48}, "sites": [["Ac", "4i", 0.253, 0, 0.7478], ["Ac", "8j", 0.2475, 0.3315, 0.7483], ["As", "2a", 0, 0, 0], ["P", "2d", 0, 0.5, 0.5], ["P", "4g", 0, 0.3333, 0], ["P", "4h", 0, 0.1662, 0.5]]}}, "notes_on_the_results": {"notes": ["With a gap as narrow as this crystal's, r²SCAN+rVV10 can put the wrong valley lowest, as it does in Ge.", "Through its 1 As and 5 P, each Ac shares edges with 12 Ac, and corners with 6 Ac (Ac–P/As–Ac 179 to 180°).", "No moments survive from a start with parallel spins.", "The band gap is indirect, from Γ to the zone-boundary point k = (0.5, 0.5, −0.5). The least direct gap lies at the zone-boundary point k = (0.5, 0.5, −0.5). Here k is in the reciprocal axes of the conventional cell.", "Spin–orbit coupling changes the gap by at most a third, and on average narrows the direct gaps by under a third of the least one, so the bands are taken not to be inverted by it.", "In r²SCAN+rVV10, a gap as narrow as this crystal's is often half the real one, or less."]}, "run_times": {"relaxation_and_ground_state": ["The learned potential PET-MAD, first guess at the structure, which DFT may not use (12 atoms): 14 s on 4 vCPUs (AMD EPYC).", "r²SCAN+rVV10 single point, 2 runs (12 atoms): 34 s (36 k-points) and 47 s (3×3×3 k-mesh, spin-polarised) on 4 vCPUs (AMD EPYC).", "r²SCAN+rVV10 single point, 2 runs (12 atoms): 23 s (160 k-points) and 26 s (5×5×5 k-mesh) on 16 vCPUs (Intel Xeon).", "r²SCAN+rVV10 relaxation (12 atoms, 60 k-points, 8 steps): 51 s on 16 vCPUs (AMD EPYC).", "r²SCAN+rVV10 single point with band energies, 4 runs (12 atoms, 4×4×4 k-mesh): from 18 s (bands at 26 k-points) to 23 s (bands at 95 k-points) on 16 vCPUs (Intel Xeon), summing to 81 s.", "r²SCAN+rVV10+SOC single point with band energies, 2 runs (12 atoms, 36 k-points): 81 s (bands at 9 k-points) and 39 min (with a search for the band edges over many further k-points) on 16 vCPUs (Intel Xeon).", "Together these used 12 vCPU-hours."]}}